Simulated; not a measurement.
{"formula": "Nb2TeSe3", "space_group": "P-6m2", "property": "band gap", "method": {"name": "HSE06, without phonons or spin–orbit coupling", "program": "dft", "known_error": "In our tests HSE06 left no gap in two magnets that are measured to have one of about 1 eV or more."}, "notes": ["The calculation keeps the crystal's symmetry, so it could miss a gap that needs orbitals or charges to order, or atoms to pair.", "Spin–orbit coupling, which is left out, can open a gap in a partly filled 4d or 5d shell.", "An atomic sphere holds only a third to three quarters of a 4d or 5d ion's spin.", "The remaining notes are on the crystal's structure and ground state.", "r²SCAN+rVV10 can give a metal moments that are too large, or that the real one lacks, and can choose the wrong order."], "caution": "The crystal's structure or ground state is in some doubt; see the notes after the results.", "structure": {"cell": {"a": 3.519, "c": 26.603}, "sites": [["Nb", "1a", 0, 0, 0], ["Nb", "1b", 0, 0, 0.5], ["Nb", "2h", "1/3", "2/3", 0.2428], ["Te", "2h", "1/3", "2/3", 0.4288], ["Se", "2g", 0, 0, 0.1808], ["Se", "2g", 0, 0, 0.3051], ["Se", "2h", "1/3", "2/3", 0.0622]], "relaxed_in": "r²SCAN+rVV10", "starting_structure": "a calculated one from the Alexandria database"}, "values": {"band_gap_eV": 0.0, "sizes_of_the_largest_moments_within_atomic_spheres_μB": {"Nb": 0.62}}, "ground_state": {"method": "r²SCAN+rVV10", "program": "dft", "energy_above_hull_meV_per_atom": 30, "band_gap_eV": 0.0, "band_gap_with_spin_orbit_eV": 0.0, "magnetic_order": "ferromagnetic", "kind_of_order_is_decided_in_this_method": false}, "notes_on_the_results": {"notes": ["It isn't counted as a half-metal in HSE06: the majority spin has a gap of 0.74 eV, but the Fermi level lies at or beyond its lower edge.", "The remaining notes are on the crystal's structure and ground state.", "Another structure of this formula, one from OQMD in space group P3m1, lies 9 meV per atom below the crystal.", "The magnetic order is undecided, since the lowest states are too close to rank with confidence."]}, "run_times": {"this_property": ["HSE06 single point with band energies (12 atoms, 64 k-points, bands at 6 k-points, spin-polarised): 2.7 min on 16 vCPUs (AMD EPYC).", "HSE06 single point with band energies (12 atoms, 64 k-points, bands at 6 k-points, spin-polarised): 2.0 min on 32 vCPUs (AMD EPYC).", "PBEsol+U single point, 4 runs (12 atoms, 16 k-points, spin-polarised): 9 to 21 s each on 4 vCPUs (AMD EPYC), summing to 60 s.", "PBEsol+U search for the lowest filling of the orbitals (12 atoms, 16 k-points, spin-polarised, light settings): 74 s on 4 vCPUs (AMD EPYC).", "Together these used 2.0 vCPU-hours."]}}